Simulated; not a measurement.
{"formula": "SrGa2As2", "space_group": "P2/m", "property": "point defect", "of": {"defect": "As vacancy", "site": ["As", "2n", 0.244, 0.5, 0.0236]}, "method": {"name": "HSE06 supercell at one k-point, with the atoms held where r²SCAN left them after a search in PBEsol, and corrected for its size", "program": "VASP 6.6.1, with our DFT code for the band gap and the permittivities, and pydefect 0.10.1 for the correction"}, "notes": ["Only the nearest neighbours are listed, so longer bonds may be left out."], "caution": "Some of these results are doubtful; see the notes after them.", "values": {"host_band_gap_eV": 0.83}, "structure": {"cell": {"a": 9.621, "b": 4.056, "c": 12.559, "beta": 95.84}, "sites": [["Sr", "1a", 0, 0, 0], ["Sr", "1g", 0.5, 0, 0.5], ["Sr", "2n", 0.2011, 0.5, 0.2758], ["Ga", "2m", 0.1077, 0, 0.5633], ["Ga", "2m", 0.4, 0, 0.0533], ["Ga", "2n", 0.196, 0.5, 0.8238], ["Ga", "2n", 0.3932, 0.5, 0.7198], ["As", "2m", 0.0522, 0, 0.7576], ["As", "2m", 0.4504, 0, 0.2536], ["As", "2n", 0.244, 0.5, 0.0236], ["As", "2n", 0.2594, 0.5, 0.5343]], "relaxed_in": "r²SCAN", "starting_structure": "a calculated one from the Materials Project"}, "ground_state": {"method": "r²SCAN", "program": "our DFT code", "energy_above_hull_meV_per_atom": 0, "magnetic_order": "none"}, "notes_on_the_results": {"notes": ["Charges from +3 to −3 were calculated, in a supercell of 60 atoms whose images lie 9.6 Å apart. There, at one mean-value k-point, away from Γ, VASP relaxed 25 defect structures with PBEsol, and then, with r²SCAN, the best at each charge that the defect held. A relaxation stops, often at its first step in the second functional, once it is predicted to gain under 4 meV more in the first or 8 meV in the second, and that gain is counted. One that runs out of steps may have up to 50 meV left. The size correction (after Kumagai and Oba) uses a static permittivity of 16.7 to 18.6 by axis. Of three sites it is on the one that is lowest at a charge of +1, by 0.05 and 0.13 eV in PBEsol. Its other charges were started only there, and on another site its levels may differ. Of the four sites that As has, only three were calculated.", "VASP then ran HSE06 on three of the defect's structures and on the perfect cell, with the atoms held. Those are the states that were stable in r²SCAN or might become so, and the hybrid hasn't tested any other charge. The valence-band top is the perfect cell's highest level, moved by r²SCAN's step from its k-point to the true top, and the gap of 0.8 eV is HSE06's by our DFT code.", "As the Fermi level rises through the gap, the defect's charge seems to go from +1 to −1. (+1/−1) isn't settled: at a charge of 0, not every starting structure settled in the search for a distortion that traps its hole. Whatever that state's energy, the charges +1 and −1 cross 0.36 eV above the valence-band top and 0.47 eV below the conduction-band bottom, so the acceptor level is at least that deep. The charge of +1 may not be stable at all, since the state at a charge of 0 may lie lower.", "Counting from the valence-band top, the study from r²SCAN's energies, in the same gap, has (+1/−1) unsettled at 0.25 eV; (−1/−3) unsettled at 0.76 eV. Not all of that study's levels are settled.", "At a charge of +1, its 3 nearest Ga (at first 2.52 Å away) move by up to 0.4 Å outwards and 0.4 Å inwards. At a charge of −1, one Ga atom nearby moves 1.2 Å towards the site, and then has 3 Ga at 2.50 to 2.73 Å and 1 As at 3.01 Å.", "Not every starting structure settled in the search for a distortion that traps a hole at a charge of −1, so a lower state at a charge of 0 may have been missed.", "The remaining notes are on the crystal's structure and ground state.", "At its size, the gap in r²SCAN is typically 20 to 40% too narrow, by our tests, and can be under half the real one."], "on_the_method": {"known_error": "This sort of defect wasn't checked systematically, but donors' levels deeper than 0.1 eV were 0.3 eV from measured ones on average, and anion vacancies' 0.5 eV."}}, "run_times": {"this_property": ["Our DFT code, r²SCAN single point (20 atoms, 24 k-points): 19 s on 4 vCPUs (Intel Xeon 6975P-C).", "Our DFT code, HSE06 single point with band energies (20 atoms, 36 k-points, bands at 2 k-points): 31 min on 32 vCPUs (AMD EPYC).", "Our DFT code, r²SCAN single point with band energies (20 atoms, 48 k-points, bands at 4 k-points): 12 s on 16 vCPUs (AMD EPYC).", "Our DFT code, r²SCAN DFPT Γ-point phonons, permittivity and Born charges with their ground state (20 atoms, 84 k-points, further k-points of its own for the field's response): 9.8 min on 16 vCPUs (AMD EPYC).", "pydefect, finite-size charge corrections, 41 runs: 2 to 3 s each on 4 vCPUs, summing to 97 s.", "Its runs, timed or not, include those on the perfect crystal, and the semilocal search for the defect's structures."]}}